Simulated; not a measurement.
{"formula": "La2Si3O9", "space_group": "P6_3/m", "property": "Seebeck coefficient against doping and temperature", "of": {"carriers": "electrons"}, "method": {"name": "Boltzmann equation at a constant relaxation time, on r²SCAN's bands with spin–orbit coupling", "program": "The DFT code and BoltzTraP2 26.3.1", "known_error": "In our only tests with gaps over 1 eV in r²SCAN, on three oxides and TiCoSb, whose gaps reach 2.2 eV, it fell short of all 14 measured coefficients, typically by a third. Our checks add no k-points between the lines that a note describes, so a value can occasionally be off by several times what they show, above all where many bands cross near an edge, as in a supercell."}, "notes": ["Each mass is that of one parabolic band with as many electrons and the same conductivity or Seebeck coefficient.", "The values without an axis are for grains of all orientations side by side.", "While one sign of carrier conducts, the coefficient depends on how the relaxation time changes with energy, and not on its length. The second set of values has scattering in proportion to the density of states, which in doped crystals missed measurements by more, nearly always falling short, and sometimes had the wrong sign.", "The highest power factor is sought among the dopings of 10¹⁷ to 10²¹ per cm³ that give the coefficient the carriers' own sign, and leave the Fermi level within 0.5 eV of the gap.", "Doping only moves the Fermi level in the static crystal's bands, which is crude at 10²¹ per cm³. Phonon drag and polarons are left out, and whether the crystal can be so doped or so heated isn't calculated.", "The remaining notes are on the crystal's structure and ground state.", "The gap in r²SCAN is typically 20 to 30% too narrow, by our tests."], "caution": "The crystal's structure or ground state is in some doubt; see the notes after the results.", "structure": {"cell": {"a": 6.786, "c": 10.161}, "sites": [["La", "4f", "1/3", "2/3", 0.0272], ["Si", "6h", 0.2738, 0.0398, 0.25], ["O", "6h", 0.0338, 0.7938, 0.25], ["O", "12i", 0.0419, 0.6362, 0.6175]], "relaxed_in": "r²SCAN", "starting_structure": "a calculated one from the Materials Project"}, "values": {"net_doping_per_cm3": [1e+18, 1e+19, 1e+20, 1e+21], "seebeck_coefficient_microvolt_per_K": {"300 K": [-615, -418, -234, -98], "600 K": [-730, -531, -334, -144], "900 K": [-761, -563, -364, -164]}, "seebeck_coefficient_with_scattering_by_density_of_states_microvolt_per_K": {"300 K": [-524, -326, -137, 19], "600 K": [-650, -452, -255, -65], "900 K": [-703, -505, -306, -108]}, "seebeck_coefficient_by_axis_microvolt_per_K": {"a": {"300 K": [-576, -379, -192, -60], "600 K": [-712, -514, -318, -140], "900 K": [-759, -561, -363, -168]}, "c": {"300 K": [-640, -443, -258, -110], "600 K": [-737, -539, -341, -146], "900 K": [-762, -564, -365, -162]}}, "conductivity_over_relaxation_time_1e18_per_ohm_m_s": {"300 K": [0.0071, 0.07, 0.62, 3.3], "600 K": [0.0026, 0.025, 0.25, 1.9], "900 K": [0.0015, 0.015, 0.15, 1.2]}, "conductivity_over_relaxation_time_by_axis_1e18_per_ohm_m_s": {"a": {"300 K": [0.0042, 0.041, 0.34, 1.2], "600 K": [0.0012, 0.012, 0.11, 0.76], "900 K": [0.00066, 0.0066, 0.064, 0.52]}, "c": {"300 K": [0.013, 0.13, 1.2, 7.6], "600 K": [0.0053, 0.053, 0.52, 4.1], "900 K": [0.0032, 0.032, 0.31, 2.7]}}, "fermi_level_above_the_conduction_band_bottom_eV": {"300 K": [-0.12, -0.06, 0.0, 0.07], "600 K": [-0.34, -0.22, -0.1, 0.03], "900 K": [-0.57, -0.39, -0.21, -0.03]}, "conductivity_mass_in_electron_masses": {"300 K": [4.0, 4.0, 4.5, 8.5], "600 K": [11, 11, 11, 15], "900 K": [19, 19, 19, 23]}, "seebeck_mass_in_electron_masses": {"300 K": [2.6, 2.6, 2.8, 3.5], "600 K": [3.1, 3.1, 3.1, 2.9], "900 K": [2.6, 2.6, 2.6, 2.3]}, "highest_power_factor_over_relaxation_time_1e10_W_per_m_K2_s": {"300 K": 4.0, "600 K": 4.3, "900 K": 3.5}, "doping_at_that_power_factor_per_cm3": {"300 K": 3e+20, "600 K": 5e+20, "900 K": 7e+20}, "seebeck_coefficient_at_that_power_factor_microvolt_per_K": {"300 K": -159, "600 K": -194, "900 K": -201}, "gap_of_these_bands_eV": 4.91}, "ground_state": {"method": "r²SCAN", "program": "dft", "energy_above_hull_meV_per_atom": 43, "magnetic_order": "none"}, "notes_on_the_results": {"notes": ["The bands have a gap of 4.91 eV, against a gap of 4.90 eV without spin–orbit coupling. r²SCAN puts empty f bands too low and filled ones too high, so these results would be unreliable if the narrow f bands of La lay near a band edge, which this calculation doesn't tell.", "Within 0.3 eV of their bottom, the conduction bands have minima at Γ (one valley) and at K (2 valleys, 0.12 eV higher). Valleys with a barrier of under 15 meV between them count as one. Where two bands cross, the interpolation can make the crossing look like a valley.", "The sums count the calculated bands' states within 1.2 eV of the band edges, with BoltzTraP2's limit on the Fermi function's argument (fd._FD_XMAX) set to 60. For the second set, our script finds the mean squared velocity at each energy in bins of 0.005 meV, on up to eight randomly shifted k-meshes.", "BoltzTraP2 interpolated the bands from 207 k-points that symmetry leaves distinct, and misses further points near the edges by about 1 meV. The crystal's lattice planes lie up to 10.2 Å apart, so each k-point near a band edge was put on a line of 16 across the zone, at right angles to those planes. As a check, the sums were repeated with lines of half as many, and with a Fourier series that is smoother from one line to the next, each time with other random shifts. That changes the given tables of Seebeck coefficients and conductivities by 4% or less, with a coefficient's size taken as at least 86 μV/K and at most 500.", "The remaining notes are on the crystal's structure and ground state.", "Learned potentials relaxed some other structures of this formula and put them higher, and DFT didn't calculate them, so one may still be lower."]}, "run_times": {"this_property": ["r²SCAN+SOC single point with band energies, 2 runs (28 atoms, 48 k-points): 25 s (bands at 24 k-points) and 70 s (bands at 95 k-points) on 16 vCPUs (AMD EPYC).", "r²SCAN+SOC single point with band energies (28 atoms, 48 k-points, bands at 134 k-points): 5.0 min on 16 vCPUs (Intel Xeon).", "BoltzTraP2, band interpolation and Boltzmann transport, 3 runs (28 atoms, 42 bands): from 34 s (115 irreducible k-points) to 58 s (207 irreducible k-points) on 4 vCPUs (AMD EPYC), summing to 2.2 min.", "BoltzTraP2, band interpolation and search for valleys (28 atoms, 42 bands, 79 irreducible k-points): 2 s on 4 vCPUs (AMD EPYC).", "Together these used 1.9 vCPU-hours."]}}